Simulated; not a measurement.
{"formula": "Mg6Se5S", "space_group": "C2/m", "property": "infrared spectrum", "method": {"name": "r²SCAN, from the harmonic vibrations at Γ and the Born charges", "program": "dft", "known_error": "In our tests of r²SCAN on 200 measured infrared and Raman lines of 41 crystals, half of the frequencies were within 1.6% and nine in ten within 7%, soft ones worst, but no intensity was compared with a measurement."}, "notes": ["By symmetry, the optical modes are 7Ag + 8Bg, seen in Raman spectra alone; and 7Au + 11Bu, seen in infrared spectra alone.", "Only a few kinds of bond are examined in naming a mode's motion, so it may also stretch others.", "The lines are at their harmonic, transverse frequencies. Stability away from Γ wasn't calculated. Intensities are areas, averaged over directions and for a mole of the formula as it's written. A relative one has the largest as 100, and is null where symmetry forbids the line. Brackets give the direction of the field that is absorbed. Only the main shares of the kinetic energy are given.", "The remaining notes are on the crystal's structure and ground state.", "The gap in r²SCAN is typically 20 to 30% too narrow, by our tests."], "structure": {"cell": {"a": 6.65, "b": 11.519, "c": 6.648, "beta": 109.47}, "sites": [["Mg", "4i", 0.2573, 0, 0.7463], ["Mg", "8j", 0.2447, 0.3375, 0.7469], ["Se", "2a", 0, 0, 0], ["Se", "4g", 0, 0.3331, 0], ["Se", "4h", 0, 0.1669, 0.5], ["S", "2d", 0, 0.5, 0.5]], "relaxed_in": "r²SCAN", "starting_structure": "a calculated one from the Alexandria database"}, "values": {"infrared_active_lines": 18, "strongest_line_cm-1": 203, "its_intensity_km_per_mol": 1259, "total_intensity_km_per_mol": 5785, "highest_polar_longitudinal_frequency_cm-1": 333, "lines": [{"frequency_cm-1": 107, "symmetry": "Bu (⊥ b)", "relative_intensity": 0, "raman_active": false, "kinetic_energy": "Se 95%"}, {"frequency_cm-1": 108, "symmetry": "Au (∥ b)", "relative_intensity": 0, "raman_active": false, "kinetic_energy": "Se 95%"}, {"frequency_cm-1": 110, "symmetry": "Bg", "relative_intensity": null, "raman_active": true, "kinetic_energy": "Se 89%"}, {"frequency_cm-1": 116, "symmetry": "Bu (⊥ b)", "relative_intensity": 0, "raman_active": false, "kinetic_energy": "Se 86%"}, {"frequency_cm-1": 121, "symmetry": "Bg", "relative_intensity": null, "raman_active": true, "kinetic_energy": "Se 85%, Mg 15%"}, {"frequency_cm-1": 127, "symmetry": "Bg", "relative_intensity": null, "raman_active": true, "kinetic_energy": "Se 70%, Mg 30%"}, {"frequency_cm-1": 129, "symmetry": "Ag", "relative_intensity": null, "raman_active": true, "kinetic_energy": "Se 74%, Mg 26%"}, {"frequency_cm-1": 132, "symmetry": "Bu (⊥ b)", "relative_intensity": 1, "raman_active": false, "kinetic_energy": "Se 73%, Mg 20%"}, {"frequency_cm-1": 141, "symmetry": "Au (∥ b)", "relative_intensity": 3, "raman_active": false, "kinetic_energy": "Se 64%, Mg 32%"}, {"frequency_cm-1": 141, "symmetry": "Bu (⊥ b)", "relative_intensity": 14, "raman_active": false, "kinetic_energy": "Mg 51%, Se 39%"}, {"frequency_cm-1": 147, "symmetry": "Bg", "relative_intensity": null, "raman_active": true, "kinetic_energy": "Se 73%, Mg 27%"}, {"frequency_cm-1": 156, "symmetry": "Bu (⊥ b)", "relative_intensity": 39, "raman_active": false, "kinetic_energy": "Mg 67%, Se 27%"}, {"frequency_cm-1": 163, "symmetry": "Ag", "relative_intensity": null, "raman_active": true, "kinetic_energy": "Se 98%"}, {"frequency_cm-1": 165, "symmetry": "Bg", "relative_intensity": null, "raman_active": true, "kinetic_energy": "Mg 81%, Se 19%"}, {"frequency_cm-1": 170, "symmetry": "Au (∥ b)", "relative_intensity": 67, "raman_active": false, "kinetic_energy": "Mg 59%, Se 40%", "motion": "stretches Mg–Se"}, {"frequency_cm-1": 175, "symmetry": "Ag", "relative_intensity": null, "raman_active": true, "kinetic_energy": "Mg 88%"}, {"frequency_cm-1": 177, "symmetry": "Bu (⊥ b)", "relative_intensity": 51, "raman_active": false, "kinetic_energy": "Se 60%, Mg 38%"}, {"frequency_cm-1": 196, "symmetry": "Bg", "relative_intensity": null, "raman_active": true, "kinetic_energy": "Mg 97%", "motion": "stretches Mg–Se"}, {"frequency_cm-1": 198, "symmetry": "Bu (⊥ b)", "relative_intensity": 25, "raman_active": false, "kinetic_energy": "Mg 88%", "motion": "stretches Mg–Se"}, {"frequency_cm-1": 201, "symmetry": "Ag", "relative_intensity": null, "raman_active": true, "kinetic_energy": "Mg 87%", "motion": "stretches Mg–Se"}, {"frequency_cm-1": 203, "symmetry": "Bu (⊥ b)", "relative_intensity": 100, "raman_active": false, "kinetic_energy": "Mg 70%, S 19%", "motion": "stretches Mg–Se"}, {"frequency_cm-1": 204, "symmetry": "Au (∥ b)", "relative_intensity": 60, "raman_active": false, "kinetic_energy": "Mg 79%, Se 19%", "motion": "stretches Mg–Se"}, {"frequency_cm-1": 210, "symmetry": "Bu (⊥ b)", "relative_intensity": 67, "raman_active": false, "kinetic_energy": "Mg 64%, Se 22%", "motion": "stretches Mg–Se"}, {"frequency_cm-1": 216, "symmetry": "Bg", "relative_intensity": null, "raman_active": true, "kinetic_energy": "Mg 69%, Se 31%", "motion": "stretches Mg–Se"}, {"frequency_cm-1": 222, "symmetry": "Au (∥ b)", "relative_intensity": 16, "raman_active": false, "kinetic_energy": "S 82%", "motion": "stretches Mg–S"}, {"frequency_cm-1": 222, "symmetry": "Bg", "relative_intensity": null, "raman_active": true, "kinetic_energy": "Mg 70%, Se 30%", "motion": "stretches Mg–Se"}, {"frequency_cm-1": 228, "symmetry": "Bu (⊥ b)", "relative_intensity": 4, "raman_active": false, "kinetic_energy": "S 64%, Se 21%, Mg 15%", "motion": "stretches Mg–S"}, {"frequency_cm-1": 230, "symmetry": "Bu (⊥ b)", "relative_intensity": 5, "raman_active": false, "kinetic_energy": "S 61%, Mg 21%, Se 17%", "motion": "stretches Mg–S and Mg–Se"}, {"frequency_cm-1": 243, "symmetry": "Ag", "relative_intensity": null, "raman_active": true, "kinetic_energy": "Mg 99%"}, {"frequency_cm-1": 245, "symmetry": "Au (∥ b)", "relative_intensity": 7, "raman_active": false, "kinetic_energy": "Mg 98%", "motion": "stretches Mg–Se"}, {"frequency_cm-1": 248, "symmetry": "Ag", "relative_intensity": null, "raman_active": true, "kinetic_energy": "Mg 98%", "motion": "stretches Mg–Se"}, {"frequency_cm-1": 251, "symmetry": "Au (∥ b)", "relative_intensity": 0, "raman_active": false, "kinetic_energy": "Mg 95%", "motion": "stretches Mg–Se"}, {"frequency_cm-1": 339, "symmetry": "Ag", "relative_intensity": null, "raman_active": true, "kinetic_energy": "Mg 100%", "motion": "stretches Mg–Se"}]}, "ground_state": {"method": "r²SCAN", "program": "dft", "energy_above_hull_meV_per_atom": 16, "magnetic_order": "none"}, "notes_on_the_results": {"notes": ["The Born charges, as means over directions and each element's atoms, are 2.40 for Mg, −2.37 for Se and −2.55 for S."]}, "run_times": {"this_property": ["r²SCAN DFPT Γ-point phonons, permittivity and Born charges with their ground state (12 atoms, 4×4×4 k-mesh, further k-points of its own for the field's response): 51 s on 16 vCPUs (AMD EPYC)."]}}